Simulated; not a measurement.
{"formula": "La2Co3Ge5", "space_group": "Ibam", "property": "relaxed structure and formation energy", "method": {"name": "r²SCAN", "program": "dft", "known_error": "On magnetic metals in our tests, it missed measured formation enthalpies by 0.08 eV per atom and volumes by 2% on average. Its competing phases and elements may have used any of our builds. Put on one zero, their energies agreed within 0.13 meV per atom in nine of ten, but about one magnetic run in fifty ended in another state."}, "notes": ["A learned potential took the relaxation's first steps, and DFT finished it. No distortion of lower symmetry was looked for, except any that an order of spins or orbitals brings, so the crystal may be unstable against one.", "The hull is built from a list of measured and predicted phases of these elements, in the same method. Most of those were relaxed by a learned potential and then loosely by DFT, which in a few left the potential's cell as it was.", "In our tests the cohesive energies of 22 transition metals missed by 0.4 eV per atom on average, and a compound carries its elements' errors in proportion.", "The states at the Fermi level are averaged over about 0.1 eV.", "A label such as Co1 counts that element's sites, in the structure's order.", "The formation energy is relative to double hcp La, ferromagnetic fcc Co (lower in r²SCAN than its usual form) and diamond Ge.", "r²SCAN puts the magnetic metals Cr, Fe and Co too low in energy beside many of their compounds, so one that has been made can seem unstable, most of all where that element is among its competing phases. In our tests, the formation energies of CoSb, Co₂P, Zr₂Co, HfCo₂, FeGe, FeSi and Cr₃Si lay about 0.1 to 0.2 eV per atom above measured ones, but those of Pt's alloys with Cr or Fe (CrPt₃, FePt, FePt₃ and Fe₃Pt) lay about as far below.", "r²SCAN can give a metal moments that are too large, or that the real one lacks, and can choose the wrong order."], "caution": "Some of these results are doubtful; see the notes after them.", "structure": {"cell": {"a": 9.826, "b": 11.98, "c": 5.956}, "sites": [["La", "8j", 0.241, 0.3686, 0], ["Co", "4a", 0, 0, 0.25], ["Co", "8j", 0.1102, 0.6345, 0], ["Ge", "4b", 0.5, 0, 0.25], ["Ge", "8g", 0, 0.2415, 0.25], ["Ge", "8j", 0.1519, 0.1015, 0]], "relaxed_in": "r²SCAN", "before_relaxation": {"source": "a calculated one from the Alexandria database", "space_group": "Ibam", "cell": {"a": 9.895, "b": 12.008, "c": 5.947}, "sites": [["La", "8j", 0.2382, 0.3671, 0], ["Co", "4a", 0, 0, 0.25], ["Co", "8j", 0.1101, 0.6357, 0], ["Ge", "4b", 0.5, 0, 0.25], ["Ge", "8g", 0, 0.2367, 0.25], ["Ge", "8j", 0.1536, 0.0994, 0]]}}, "values": {"formation_energy_eV_per_atom": -0.533, "energy_above_hull_meV_per_atom": 20, "cohesive_energy_eV_per_atom": 4.68, "band_gap_eV": 0.0, "states_at_fermi_level_per_eV_per_atom": 0.55, "unenhanced_sommerfeld_coefficient_mJ_per_K2_per_mol_of_atoms": 1.3, "density_g_per_cm3": 7.75, "volume_Å3_per_atom": 17.53, "magnetic_order": "antiferromagnetic", "kind_of_order_is_decided_in_this_method": false, "net_moment_μB_per_formula_unit": 0.0, "dimensions_of_bonding": 3, "is_polar": false, "nearest_neighbours_Å": {"Co–Ge": 2.37, "La–Ge": 2.98}, "neighbours": {"La": "10 Ge at 2.98 to 3.32 Å and 7 Co at 3.16 to 3.45 Å", "Co1": "6 Ge (4 at 2.43 and 2 at 2.89 Å), 2 Co at 2.98 Å and 4 La at 3.34 Å", "Co2": "5 Ge (3 at 2.37 and 2 at 2.45 Å) and 3 La (1 at 3.16 and 2 at 3.24 Å)", "Ge1": "4 Co at 2.45 Å, 4 Ge (2 at 2.98 and 2 at 3.10 Å) and 4 La at 3.21 Å", "Ge2": "3 Co (2 at 2.37 and 1 at 2.89 Å, the nearest two 102° apart), 4 Ge (2 at 2.69 and 2 at 2.98 Å) and 4 La (2 at 3.19 and 2 at 3.23 Å) [1 more Ge at 3.10 Å]", "Ge3": "3 Co (1 at 2.37 and 2 at 2.43 Å), 2 Ge at 2.69 Å and 4 La (1 at 2.98, 2 at 3.18 and 1 at 3.32 Å)"}, "lowest_mixture_of_other_formulas": [{"formula": "LaCo2Ge2", "space_group": "I4/mmm", "share_of_atoms": 0.5, "formation_energy_eV_per_atom": -0.537, "structure_is_from": "the Materials Project"}, {"formula": "LaCoGe3", "space_group": "I4mm", "share_of_atoms": 0.5, "formation_energy_eV_per_atom": -0.569, "structure_is_from": "the Materials Project"}], "energy_above_that_mixture_meV_per_atom": 20}, "notes_on_the_results": {"notes": ["No other structure of this formula was found to lie lower.", "The relaxed crystal is itself among the listed phases, one built by analogy with a form of Pr₂Co₃Ge₅.", "The magnetic order is undecided, since the lowest states are too close to rank with confidence."]}, "run_times": {"relaxation_and_ground_state": ["The learned potential PET-OMat, first guess at the structure, which DFT may not use (20 atoms): 10 s on 4 vCPUs (AMD EPYC).", "r²SCAN single point (20 atoms, 32 k-points, spin-polarised): 51 s on 4 vCPUs (Intel Xeon).", "r²SCAN single point, 14 runs: from 9 s (20 atoms, 144 k-points, light settings) to 1.7 min (80 atoms, 36 k-points, spin-polarised, light settings) on 16 vCPUs (AMD EPYC), summing to 12 min.", "r²SCAN relaxation, 2 runs (spin-polarised): 62 s (20 atoms, 144 k-points, 6 steps) and 2.2 min (40 atoms, 160 k-points, 5 steps) on 16 vCPUs (AMD EPYC).", "r²SCAN single point with band energies (40 atoms, 160 k-points, bands at 132 k-points, spin-polarised): 3.9 min on 16 vCPUs (Intel Xeon).", "Together these used 5.1 vCPU-hours."]}}